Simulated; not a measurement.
{"formula": "In4GaS6", "space_group": "Cc", "property": "orbital make-up of the electronic states", "method": {"name": "r²SCAN+rVV10, with Löwdin's projections of the states", "program": "our DFT code", "known_error": "In our tests on 61 crystals, our DFT code and VASP agreed within 0.05 eV on a centre and 1 point on a share nine times in ten, but another choice of orbitals often changes a share by 10 to 60% of itself, and typically moves a centre by 0.1 eV, or by 0.3 for an early metal's d and 0.7 for a metal's p."}, "notes": ["Our DFT code projects the states on free atoms' orbitals, made orthogonal by Löwdin's method, and our own script averages over energy, so counts and shares are approximate.", "A shell's centre is the mean energy of the middle 80% of its filled states, over all its element's atoms, and its marks are the means around their 10% and 90% points. Its count includes its share of the bonds, so a formally empty shell has one too.", "Energies are from the Fermi level, and states are counted down to −17 eV. A shell may have gaps between its marks, so its centre is a mean and needn't be a level. Weight in a distant band can pull a mark far out, and the centre too.", "Densities of states are of both spins, and are converged to about 5%, except beside narrow peaks and in dips. Those at the Fermi level are averaged over about 0.1 eV, so beside a steep edge they take in its tail.", "The rest of the states lies in shells that aren't named, such as most elements' outer s, or in no orbital, as between the atoms.", "These states are calculated without spin–orbit coupling, which would split In 5p."], "values": {"filled_shells": {"In 5s": {"electrons_per_atom": 1.2, "centre_eV": -5.71, "lower_mark_eV": -11.0, "upper_mark_eV": -0.9}, "In 5p": {"electrons_per_atom": 1.4, "centre_eV": null, "lower_mark_eV": null, "upper_mark_eV": -2.2}, "Ga 4s": {"electrons_per_atom": 0.9, "centre_eV": -9.09, "lower_mark_eV": -14.8, "upper_mark_eV": -5.7}, "Ga 4p": {"electrons_per_atom": 1.7, "centre_eV": null, "lower_mark_eV": null, "upper_mark_eV": -3.3}, "S 3p": {"electrons_per_atom": 4.6, "centre_eV": -3.88, "lower_mark_eV": -6.7, "upper_mark_eV": -2.2}}, "states_at_the_fermi_level_per_eV_per_atom": 0.14, "mean_states_per_eV_per_atom_in_ranges_from_the_fermi_level": {"−1.5 to 0 eV": 0.16, "−0.3 to 0 eV": 0.17, "0 to 0.3 eV": 0.16, "0 to 1.5 eV": 0.13}, "shares_at_the_fermi_level_percent": {"In 5s": 45, "S 3p": 32, "In 5p": 14, "Ga 4p": 1, "the rest": 8}, "states_at_the_fermi_level_per_eV_per_atom_of_its_element": {"In 5s": 0.17, "In 5p": 0.056, "Ga 4s": 0.002, "Ga 4p": 0.014, "S 3p": 0.082}}, "structure": {"cell": {"a": 12.628, "b": 7.362, "c": 12.495, "beta": 106.43}, "sites": [["In", "4a", 0, 0.0175, 0], ["In", "4a", 0.0157, 0.3882, 0.7347], ["In", "4a", 0.1642, 0.3273, 0.3596], ["In", "4a", 0.3182, 0.4277, 0.6923], ["Ga", "4a", 0.2657, 0.2025, 0.9521], ["S", "4a", 0.1864, 0.4251, 0.0302], ["S", "4a", 0.192, 0.0579, 0.5002], ["S", "4a", 0.2119, 0.1959, 0.7627], ["S", "4a", 0.375, 0.3174, 0.333], ["S", "4a", 0.4517, 0.1898, 0.0125], ["S", "4a", 0.4849, 0.3045, 0.6591]], "relaxed_in": "r²SCAN+rVV10", "starting_structure": "a calculated one from the Alexandria database"}, "ground_state": {"method": "r²SCAN+rVV10", "program": "our DFT code", "energy_above_hull_meV_per_atom": 108, "magnetic_order": "none"}, "notes_on_the_results": {"notes": ["Part of In 5p lies far down, among the s bands, which pull its lower mark down to −14.0 eV, and can pull its centre too, which comes out at −6.22 eV, so neither is given as a value.", "Part of Ga 4p lies far down, among the s bands, which pull its lower mark down to −14.1 eV, and can pull its centre too, which comes out at −7.55 eV, so neither is given as a value.", "Within 1.5 eV of the Fermi level the density of states, per eV and atom and averaged over about 0.1 eV, is highest (0.63) at −1.40 eV. It stays above half of that from −1.53 to −1.27 eV, which reaches beyond those 1.5 eV. Unaveraged, it is under 0.002, as in a gap or a very light band, from about +0.58 to +1.13 eV.", "The remaining notes are on the crystal's structure and ground state.", "The ground state's Fermi level lies about 0.7 eV above a gap of about 0.5 eV, with 2 electrons between them for every 22 atoms, and about 0.6 eV below a gap of about 0.6 eV, with 2 holes between them for every 22 atoms."]}, "run_times": {"this_property": ["Our DFT code, r²SCAN+rVV10 single point with density of states (22 atoms, 108 k-points, 726-point k-mesh for the density of states): 4.2 min on 16 vCPUs (AMD EPYC)."]}}